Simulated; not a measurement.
{"formula": "InF3", "space_group": "Pm-3m", "property": "infrared spectrum", "method": {"name": "r²SCAN, from the harmonic vibrations at Γ and the Born charges", "program": "dft", "known_error": "In our tests of r²SCAN on 200 measured infrared and Raman lines of 41 crystals, half of the frequencies were within 1.6% and nine in ten within 7%, soft ones worst, but no intensity was compared with a measurement."}, "notes": ["By symmetry, the optical modes are 2T1u, seen in infrared spectra alone; and T2u, seen in neither.", "Only a few kinds of bond are examined in naming a mode's motion, so it may also stretch others.", "The lines are at their harmonic, transverse frequencies. Stability away from Γ wasn't calculated. Intensities are areas, averaged over directions and for a mole of the formula as it's written. A relative one has the largest as 100, and is null where symmetry forbids the line. Only the main shares of the kinetic energy are given.", "The remaining notes are on the crystal's structure and ground state.", "The gap of a halide in r²SCAN is typically 25 to 35% too narrow, by our tests."], "structure": {"cell": {"a": 4.136}, "sites": [["In", "1a", 0, 0, 0], ["F", "3d", 0.5, 0, 0]], "relaxed_in": "r²SCAN", "starting_structure": "a calculated one from the Open Quantum Materials Database"}, "values": {"infrared_active_lines": 2, "strongest_line_cm-1": 549, "its_intensity_km_per_mol": 720, "total_intensity_km_per_mol": 1007, "highest_polar_longitudinal_frequency_cm-1": 628, "lines": [{"frequency_cm-1": 115, "symmetry": "T2u", "relative_intensity": null, "raman_active": false, "kinetic_energy": "F 100%"}, {"frequency_cm-1": 155, "symmetry": "T1u", "relative_intensity": 40, "raman_active": false, "kinetic_energy": "F 77%, In 23%"}, {"frequency_cm-1": 549, "symmetry": "T1u", "relative_intensity": 100, "raman_active": false, "kinetic_energy": "F 90%", "motion": "stretches In–F"}]}, "ground_state": {"method": "r²SCAN", "program": "dft", "energy_above_hull_meV_per_atom": 18, "magnetic_order": "none"}, "notes_on_the_results": {"notes": ["The Born charges, as means over directions and each element's atoms, are 3.30 for In and −1.10 for F. A line's dipole needn't follow from the mean Born charges, since their principal values run from −1.96 to −0.67 for F. A flat surface's strongest phonon polariton, at which the permittivity is −1, lies at 602 cm⁻¹.", "The remaining notes are on the crystal's structure and ground state.", "The crystal's relaxation began in space group R-3m with 4 atoms in the primitive cell, and ended within 0.03 Å of the higher symmetry of space group Pm-3m.", "The crystal lies 18 meV per atom above another structure of this formula, a measured one (COD 1535574) in space group R-3c."]}, "run_times": {"this_property": ["r²SCAN DFPT Γ-point phonons, permittivity and Born charges with their ground state (4 atoms, 128 k-points, further k-points of its own for the field's response): 20 s on 4 vCPUs (Intel Xeon)."]}}